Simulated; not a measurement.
{"formula": "NiFeV4O12", "space_group": "C2", "property": "a calculation that gave no result", "of": {"calculation": "a search for hops in a learned potential", "settings": {"ion": "O", "by": "interstitial"}}, "method": {"name": "a search for hops in a learned potential, for the crystal as relaxed in r²SCAN+U (U = 2.4 eV on Ni, 2.5 eV on Fe and 1 eV on V)", "program": "UPET 0.3.1, and the DFT code"}, "notes": ["The remaining notes are on the crystal's structure and ground state.", "In our tests on oxides, the gap in r²SCAN with a U missed measured ones by 0.5 eV on average, and was about as often too wide as too narrow.", "r²SCAN+U can choose the wrong magnetic order, or give one to a crystal that really has none."], "caution": "The crystal's structure or ground state is in some doubt; see the notes after the results.", "structure": {"cell": {"a": 9.927, "b": 8.966, "c": 5.78, "beta": 110.76}, "sites": [["Ni", "2a", 0, -0.0004, 0], ["Fe", "2b", 0, 0.1682, 0.5], ["V", "4c", 0.2022, 0.6761, 0.9904], ["V", "4c", 0.2038, 0.4942, 0.4945], ["O", "4c", 0.1143, 0.0039, 0.3844], ["O", "4c", 0.1168, 0.1648, 0.9008], ["O", "4c", 0.1368, 0.5935, 0.6939], ["O", "4c", 0.141, 0.5755, 0.1974], ["O", "4c", 0.1458, 0.8497, 0.9731], ["O", "4c", 0.1467, 0.3208, 0.4738]], "relaxed_in": "r²SCAN+U (U = 2.4 eV on Ni, 2.5 eV on Fe and 1 eV on V)", "starting_structure": "a calculated one from the Materials Project"}, "ground_state": {"method": "r²SCAN+U", "program": "dft", "energy_above_hull_meV_per_atom": 16, "magnetic_order": "ferromagnetic", "kind_of_order_is_decided_in_this_method": false}, "notes_on_the_results": {"notes": ["No barrier is given for interstitial O, since the search in the learned potential failed to reach the saddle of a hop that may decide the barrier. So DFT had no sound path to calculate. The search ran in the learned potential PET-OMat, in a supercell of 54 atoms that repeats every 9.0 Å, with the crystal's lattice held. The interstitial and its saddles were then relaxed again in a cell of 324 atoms (17.3 Å), whose energies are given. The potential has no notion of charge. The interstitial can rest in several forms. Form A is a pair of O atoms 2.62 Å apart that share one O5 site. Form B, which is as low, is at (0.24, 0.35, 0.24), with 2 V at 1.72 to 1.93 Å and 6 O at 2.49 to 2.74 Å. Form C, which is 0.07 eV lower, is a pair of O atoms 2.61 Å apart that share one O6 site. Form D, which is 0.24 eV higher, is a pair of O atoms 2.33 Å apart that share one O3 site. Energies are counted from the interstitial's lowest form. The interstitial's lowest hops are one from form C to form A, in which 4 atoms move, but not in step, by 2.45, 1.97, 1.85 and 0.77 Å, with its saddle at 0.44 eV in the smaller cell; one from form C to form C, in which 3 atoms move, but not in step, by 1.93, 1.85 and 1.85 Å, at 0.44 eV in the smaller cell; one from form C to form D, in which 3 atoms move together, by 1.08, 0.95 and 0.81 Å, at 0.46 eV; one from form D to form D, in which 3 atoms move, but not in step, by 3.18, 1.41 and 1.41 Å, at 0.62 eV; one from form C to form D, in which 3 atoms move together, by 1.85, 1.79 and 1.41 Å, at 0.69 eV. A saddle that is given only for the smaller cell couldn't be followed into the larger. Of 40 candidate hops, 19 were followed to a saddle, and 4 of those proved to be several hops in a row. The search dropped 2 of the 40 beforehand, for lying over about 5 eV halfway or for sliding to another resting place. As the potential relaxes them, without DFT, the hops that it followed to a saddle cross the crystal along a at 0.62 eV, which is at best an upper limit. That figure doesn't count as a value. Halfway along, and roughly relaxed by the potential in the smaller cell, one hop whose saddle wasn't reached lies at 0.71 eV. The search broke down there, so that is no result. Every barrier, place, length and energy here, but the perfect crystal's, comes from structures that the learned potential relaxed and DFT didn't. Fixed settings of the search for hops, unless a run says otherwise: BFGS relaxes the defect's forms to 0.015 eV/Å or for 150 steps, whichever comes first. Each hop is first relaxed halfway along, in up to 5 of the roomiest ways past the atoms in between. Only hops that may bear on a barrier, and a few more, get a band, by one of those ways. Another way gets one only if its middle lies below that band's top, so a lower way can be missed. A band starts with 5 to 9 images between its ends, and has springs of 1 eV/Å² and the improved tangent. FIRE moves it to 0.3 eV/Å or for 25 steps, and then, with its top image climbing and looser limits for the others, to 0.04 eV/Å or for 80 steps. A band that passes a resting place is split there. A top image that hasn't settled is then moved on its own, by BFGS. A hop is given up if its ends relax to other places, if over 0.12 eV/Å is left on its top image, or if an atom jumps over 2.2 Å between images. In a larger cell BFGS relaxes each form and saddle to 0.01 eV/Å or for 110 steps, with a saddle kept from moving along its unstable mode, or along its band if none is found. It counts as lost there if its fastest atom's distance to one of its 4 nearest neighbours changes by over 0.3 Å. Any band still running 120 minutes into the search is stopped, and so is any relaxation at 180 minutes. Fixed settings of the denser bands in PET-OMat: up to 12 hops that still have no saddle, and may decide the easiest path or the barrier that was asked for, get such bands from two starts, and keep the lower. Those have 7 to 35 images between their ends, whatever number the run has set, and springs of 5 eV/Å². FIRE moves them whole for up to 250 steps, and only then do their top images climb, by BFGS. They are given up 220 minutes into the search, and in this potential the search's other two limits on time are 180 minutes longer than usual. Within one search, any second potential only recalculates the energies, with no atom moved, and its figures aren't given here.", "The remaining notes are on the crystal's structure and ground state.", "The magnetic order is undecided, since the lowest states are too close to rank with confidence.", "The gap depends on the order: in r²SCAN+U and on the same k-points, another state, with opposed spins and no net moment, has a gap that is 0.06 eV wider."]}, "run_times": {"this_calculation": ["The learned potential PET-OMat, relaxations and nudged elastic bands for an interstitial's hops, then single points of the smaller cell in MACE-MPA-0 (55 atoms, at least 19 paths, minima and saddles relaxed again with 325 atoms): 2.9 h on 16 vCPUs (AMD EPYC)."]}}